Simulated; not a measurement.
{"formula": "Mo5Fe", "space_group": "Cmmm", "property": "orbital make-up of the electronic states", "method": {"name": "r²SCAN, with Löwdin's projections of the states", "program": "our DFT code", "known_error": "In our tests on 61 crystals, our DFT code and VASP agreed within 0.05 eV on a centre and 1 point on a share nine times in ten, but another choice of orbitals often changes a share by 10 to 60% of itself, and typically moves a centre by 0.1 eV, or by 0.3 for an early metal's d and 0.7 for a metal's p."}, "notes": ["Our DFT code projects the states on free atoms' orbitals, made orthogonal by Löwdin's method, and our own script averages over energy, so counts and shares are approximate.", "A shell's centre is the mean energy of the middle 80% of its filled states, over all its element's atoms, and its marks are the means around their 10% and 90% points. Its count includes its share of the bonds, so a formally empty shell has one too.", "Energies are from the Fermi level, and states are counted down to −12 eV, or −17 for Mo 4d. A shell may have gaps between its marks, so its centre is a mean and needn't be a level. Weight in a distant band can pull a mark far out, and the centre too.", "Densities of states are of both spins, and are converged to about 5%, except beside narrow peaks and in dips. Those at the Fermi level are averaged over about 0.1 eV, so beside a steep edge they take in its tail.", "The rest of the states lies in shells that aren't named, such as most elements' outer s, or in no orbital, as between the atoms. Most metals' empty p shells aren't projected on, so their neighbours' counts and shares take in part of that weight.", "The remaining notes are on the crystal's structure and ground state.", "r²SCAN puts the magnetic metals Cr, Fe and Co too low in energy beside many of their compounds, so one that has been made can seem unstable, most of all where that element is among its competing phases.", "r²SCAN can give a metal moments that are too large, or that the real one lacks, and can choose the wrong order."], "structure": {"cell": {"a": 3.149, "b": 13.156, "c": 4.374}, "sites": [["Mo", "2a", 0, 0, 0], ["Mo", "4i", 0, 0.3366, 0], ["Mo", "4j", 0, 0.1654, 0.5], ["Fe", "2c", 0.5, 0, 0.5]], "relaxed_in": "r²SCAN", "starting_structure": "a calculated one from the Alexandria database"}, "values": {"filled_shells": {"Mo 4d": {"electrons_per_atom": 5.2, "centre_eV": -2.83, "lower_mark_eV": -4.7, "upper_mark_eV": -0.9}, "Fe 3d": {"electrons_per_atom": 6.5, "centre_eV": -3.05, "lower_mark_eV": -4.7, "upper_mark_eV": -1.0}}, "states_at_the_fermi_level_per_eV_per_atom": 0.64, "mean_states_per_eV_per_atom_in_ranges_from_the_fermi_level": {"−1.5 to 0 eV": 0.83, "−0.3 to 0 eV": 0.55, "0 to 0.3 eV": 0.74, "0 to 1.5 eV": 0.88}, "shares_at_the_fermi_level_percent": {"Mo 4d": 73, "Fe 3d": 14, "the rest": 13}, "states_at_the_fermi_level_per_eV_per_atom_of_its_element": {"Mo 4d": 0.56, "Fe 3d": 0.52}}, "ground_state": {"method": "r²SCAN", "program": "our DFT code", "energy_above_hull_meV_per_atom": 99, "magnetic_order": "antiferromagnetic"}, "notes_on_the_results": {"notes": ["Within 1.5 eV of the Fermi level the density of states, per eV and atom and averaged over about 0.1 eV, is highest (1.29) at the lower end of that range. Within 1.5 eV of the Fermi level it is lowest (0.52) at −0.25 eV."]}, "run_times": {"this_property": ["Our DFT code, r²SCAN single point with density of states (12 atoms, 264 k-points, 1,575-point k-mesh for the density of states, spin-polarised): 66 s on 16 vCPUs (Intel Xeon)."]}}